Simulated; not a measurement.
{"formula": "Pu2(CN2)3", "space_group": "C2/m", "property": "relaxed structure and formation energy", "method": {"name": "r²SCAN", "program": "dft", "known_error": "On compounds of Pa to Cm in our tests, with or without rVV10, it missed over 50 measured formation enthalpies by 0.07 to 0.08 eV per atom and 147 volumes by 2.2% on average."}, "notes": ["A learned potential took the relaxation's first steps, and DFT finished it. No distortion of lower symmetry was looked for, except any that an order of spins or orbitals brings, so the crystal may be unstable against one.", "The values with spin–orbit coupling rest on a further run, with no atom moved and the spins started along c. All the others leave it out. With Pa to Cm we haven't tested the coupling's effect on the formation energy against measurement, and it can differ much between functionals and between programs.", "The hull is built from a list of measured and predicted phases of these elements, in the same method. Most of those were relaxed by a learned potential and then loosely by DFT, which in a few left the potential's cell as it was.", "In our tests the cohesive energies of Th to Cm missed by up to 1 eV per atom.", "The density takes Pu's mass number as 244.", "A label such as C1 counts that element's sites, in the structure's order.", "Our list of phases has no other structure of this formula, so none was compared.", "A partly filled 5f shell has several states in r²SCAN, and a calculation can end in one that is up to 0.1 eV per atom above the lowest, with another gap and another ranking of the magnetic orders.", "The moments on plutonium are the spins alone, without the orbital moment, which opposes the spin and is usually as large or larger. The real moments on plutonium, and their order, may be quite different, or they may vanish. With five 5f electrons plutonium's real moment is about 1 μB at most, and with six it is zero, so a larger spin here doesn't mean a larger real moment.", "Plutonium has no stable isotope, so this crystal is radioactive.", "r²SCAN can choose the wrong magnetic order, or give one to a crystal that really has none."], "caution": "Some of these results are doubtful; see the notes after them.", "values": {"formation_energy_eV_per_atom": -0.752, "energy_above_hull_meV_per_atom": 0, "cohesive_energy_eV_per_atom": 6.03, "band_gap_eV": 0.38, "gap_is_direct": false, "least_direct_gap_eV": 0.41, "density_g_per_cm3": 6.59, "volume_Å3_per_atom": 13.94, "magnetic_order": "antiferromagnetic", "kind_of_order_is_decided_in_this_method": false, "net_moment_μB_per_formula_unit": 0.0, "formation_energy_with_spin_orbit_eV_per_atom": -0.74, "band_gap_with_spin_orbit_eV": 0.34, "dimensions_of_bonding": 3, "is_polar": false, "nearest_neighbours_Å": {"C–N": 1.21, "Pu–N": 2.42}, "neighbours": {"Pu": "7 N at 2.42 to 2.62 Å", "C1": "2 N at 1.22 Å (180° apart)", "C2": "2 N at 1.21 and 1.24 Å (178° apart)", "N1": "1 C at 1.22 Å and 2 Pu at 2.42 and 2.49 Å", "N2": "1 C at 1.24 Å and 3 Pu (2 at 2.54 and 1 at 2.62 Å)", "N3": "1 C at 1.21 Å and 2 Pu at 2.50 Å"}, "shortest_distances_of_other_pairs_Å": {"Pu–Pu": 3.95}, "lowest_mixture_of_other_formulas": [{"formula": "Pu2(CN2)N2", "space_group": "P-3m1", "share_of_atoms": 0.636, "formation_energy_eV_per_atom": -1.059, "structure_is_by_analogy": true}, {"formula": "N2", "space_group": "Pa-3", "share_of_atoms": 0.182, "formation_energy_eV_per_atom": -0.016, "structure_is_from": "the Materials Project"}, {"formula": "C", "share_of_atoms": 0.182}]}, "structure": {"cell": {"a": 14.727, "b": 3.954, "c": 5.304, "beta": 96.78}, "sites": [["Pu", "4i", 0.1352, 0, 0.5759], ["C", "2a", 0, 0, 0], ["C", "4i", 0.3312, 0, 0.9059], ["N", "4i", 0.0112, 0, 0.2325], ["N", "4i", 0.3138, 0, 0.6714], ["N", "4i", 0.3449, 0, 0.1358]], "relaxed_in": "r²SCAN", "before_relaxation": {"source": "a calculated one, made by putting other elements into a structure from the Materials Project or the Crystallography Open Database and relaxing it with the learned potential PET-OMat", "space_group": "C2/m", "cell": {"a": 14.646, "b": 3.902, "c": 5.326, "beta": 96.19}, "sites": [["Pu", "4i", 0.1346, 0, 0.5699], ["C", "2a", 0, 0, 0], ["C", "4i", 0.3288, 0, 0.9097], ["N", "4i", 0.0114, 0, 0.2332], ["N", "4i", 0.3115, 0, 0.6745], ["N", "4i", 0.3441, 0, 0.1399]]}}, "notes_on_the_results": {"notes": ["Through its 7 N, Pu shares edges with 5 Pu. That count leaves out C.", "The formation energy is relative to distorted δ-Pu (not its usual form, antiferromagnetic in r²SCAN, unlike the real metal), graphite and N₂ molecules.", "The relaxed crystal is itself among the listed phases, one built by analogy with a form of Ce₂C₃N₆.", "The magnetic order is undecided, since the lowest states are too close to rank with confidence.", "The gap depends on the order: in r²SCAN and on the same k-points, another state, with a net moment of 10.0 μB per formula unit, has a gap that is 0.07 eV narrower.", "Its gap is called direct or indirect in the zone of the magnetic cell, which is twice as large as the crystal's primitive cell and folds its bands. r²SCAN puts the filled 5f levels of plutonium too high and the empty ones too low, so the real gap may be much wider than r²SCAN's.", "Spin–orbit coupling changes the gap by at most a third, and on average narrows the direct gaps by under a third of the least one, so the bands are taken not to be inverted by it."]}, "run_times": {"relaxation_and_ground_state": ["r²SCAN single point, 7 runs (11 atoms, spin-polarised): from 43 s (72 k-points) to 1.8 min (120 k-points, light settings) on 4 vCPUs (Intel Xeon), summing to 7.4 min.", "r²SCAN single point, 14 runs (spin-polarised): from 23 s (22 atoms, 60 k-points, light settings) to 3.5 min (44 atoms, 36 k-points, light settings) on 16 vCPUs (Intel Xeon), summing to 13 min.", "r²SCAN relaxation (11 atoms, 144 k-points, spin-polarised, 7 steps): 1.9 min on 16 vCPUs (Intel Xeon).", "r²SCAN single point with band energies, 3 runs (22 atoms, spin-polarised): from 31 s (40 k-points, bands at 13 k-points) to 86 s (120 k-points, bands at 150 k-points) on 16 vCPUs (Intel Xeon), summing to 3.0 min.", "r²SCAN+SOC single point with band energies, 2 runs (22 atoms, 40 k-points): 7.5 min (bands at 13 k-points) and 32 min (with a search for the band edges over many further k-points) on 16 vCPUs (Intel Xeon).", "Together these used 16 vCPU-hours."]}}